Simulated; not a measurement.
{"material": "amorphous Ge₃₀Se₅₂Te₁₃S₅", "family": "infrared chalcogenide glasses", "design": {"base": "Se", "second": "Ge", "second_percent": 30, "third": "Te", "third_percent": 13, "fourth": "S", "fourth_percent": 5}, "nominal_atomic_percent": {"Ge": 30.0, "S": 5.0, "Se": 52.0, "Te": 13.0}, "method": "One cell of this glass, which learned potentials quenched from the melt and DFT then relaxed. One cell's values scatter about the glass's. The melts were cooled under a load, which was chosen to bring six trial glasses near their measured densities. So fast a quench leaves more disorder than a real glass has, and the composition may really crystallise or unmix. VASP then calculated the cells in r²SCAN+rVV10 at one k-point, without spin. A cell counts as relaxed if no force is over 0.15 eV/Å. A learned potential proposes how the ions follow a strain or a field, and directions in which it slides are pinned. That can leave one cell's modulus a fifth too high. The moduli are Voigt's averages, an upper bound. Neighbours are counted within 0.4 Å of the sum of their covalent radii but not across four-membered rings, and their means are over the atoms. The mean bond length averages each kind of bond's median. The formation energy is from the elements' crystals and molecules, whose runs had their own cutoff and k-meshes, with no correction. The electrons' responses are plain r²SCAN's. The spectrum is of independent electrons on a finer mesh, with the empty bands raised by HSE06's shift. Tauc's line is fitted where α is 100,000 to 400,000 per cm. The index is at 1550 nm, from that spectrum alone. The index leaves out the defects' absorption, below the Tauc gap or under 0.25 eV in r²SCAN. A nearly gapless cell's index can be a fifth from the others'.", "check_against_measurements": {"summary": "Against measurements on chalcogenide films and glasses, this method's mean error, and its root-mean-square error in a change, were: density 3% low and 4% (32 cases, and 1 with no value); Young's modulus 14% low and 20% (32 cases); index 7% high and 11% (18 cases); dielectric constant κ 4% high and 24% (8 cases, and 2 with no value); Tauc gap 22% low and 29% (27 cases). Over amorphous materials of all sorts, they were 1% high and 2% for 50 bond lengths, and 1% high and 13% for 53 coordination numbers. Between like materials the Tauc gap did no better than predicting no change. There were too few cases to judge dielectric constant κ. No formation energy or thermal conductivity was compared.", "properties": {"density": {"bar": "met", "least_change_taken_as_resolved": "10%"}, "Young's modulus": {"bar": "missed, with an error in a change of 20%, against a bar of 13% and 44% for predicting no change", "least_change_taken_as_resolved": "22%"}, "refractive index": {"bar": "missed, with an error in a change of 11%, against a bar of 3.5% and 22% for predicting no change", "least_change_taken_as_resolved": "13%"}, "mean bond length": {"bar": "missed, with an error in a change of 2.7% among films, against a bar of 2% and 22% for predicting no change", "least_change_taken_as_resolved": "4%"}, "mean coordination number": {"bar": "missed, with an error in a change of 13% (15% among films), against a bar of 10% and 69% for predicting no change", "least_change_taken_as_resolved": "17%"}}, "failed": {"Tauc gap, between like materials": "an error in a change of 29%, against a bar of 9% and 24% for predicting no change"}}, "atoms_in_the_cell": {"Ge": 30, "S": 5, "Se": 52, "Te": 13}, "density_g_per_cm3": 4.224, "youngs_modulus_gpa": 15.268, "mean_coordination": 2.62, "mean_bond_length_angstrom": 2.415, "formation_energy_ev_per_atom": -0.16, "bulk_modulus_gpa": 11.718, "shear_modulus_gpa": 5.951, "failures": [], "structure_from_the_learned_potential": {"cubic_cell_side_angstrom": 14.691, "positions_angstrom": {"Ge": [[12.762, 7.361, 9.991], [14.597, 13.892, 5.967], [11.372, 13.175, 12.643], [3.972, 9.062, 8.101], [6.524, 6.79, 9.015], [11.026, 13.724, 6.212], [13.128, 6.296, 7.028], [2.929, 11.04, 11.201], [8.538, 11.502, 11.512], [2.705, 0.762, 7.797], [1.436, 9.861, 2.762], [9.29, 6.96, 10.074], [0.235, 4.31, 1.229], [0.532, 9.25, 12.134], [8.36, 3.187, 14.543], [5.453, 3.972, 0.401], [1.681, 1.846, 10.524], [12.894, 11.534, 3.991], [7.639, 9.218, 2.497], [4.368, 7.333, 1.964], [13.594, 11.188, 0.296], [5.697, 1.503, 6.61], [8.685, 1.379, 7.042], [4.977, 1.629, 3.236], [12.294, 4.736, 3.645], [6.444, 7.349, 5.427], [1.275, 10.333, 5.953], [11.099, 2.164, 4.64], [0.692, 2.99, 13.215], [5.633, 12.808, 12.801]], "S": [[4.611, 14.389, 7.426], [3.476, 12.964, 12.181], [10.426, 2.722, 6.708], [14.176, 13.335, 3.84], [6.469, 3.049, 13.287]], "Se": [[9.949, 11.149, 9.633], [2.992, 10.625, 4.372], [8.068, 8.648, 8.902], [0.587, 11.177, 10.767], [8.474, 8.06, 4.406], [13.379, 2.842, 4.563], [1.386, 14.422, 9.469], [13.364, 13.307, 13.96], [12.757, 8.506, 7.92], [2.693, 1.829, 12.659], [7.435, 0.977, 5.091], [10.252, 3.679, 3.044], [0.52, 12.056, 7.328], [14.206, 9.489, 4.383], [5.269, 9.475, 2.358], [4.219, 2.859, 5.401], [11.849, 10.94, 1.952], [10.555, 14.634, 4.063], [9.347, 13.946, 7.862], [1.709, 8.629, 7.511], [8.382, 8.467, 0.385], [6.974, 5.602, 7.003], [2.834, 9.195, 12.736], [13.225, 5.874, 1.804], [7.164, 13.392, 11.085], [12.238, 5.088, 9.064], [9.761, 11.721, 13.555], [10.991, 7.817, 11.489], [4.281, 11.116, 9.234], [7.317, 3.876, 1.876], [1.478, 0.986, 5.724], [1.076, 11.576, 1.177], [7.031, 2.326, 8.433], [3.675, 2.629, 1.237], [11.624, 6.39, 5.232], [12.851, 0.17, 7.192], [0.177, 7.149, 10.992], [7.442, 5.732, 10.933], [14.281, 2.826, 11.111], [1.079, 5.216, 13.911], [11.333, 11.399, 5.77], [14.235, 2.18, 0.439], [13.487, 9.144, 13.772], [9.447, 1.069, 0.042], [0.5, 5.25, 6.962], [10.021, 5.489, 8.335], [1.941, 7.753, 1.808], [8.303, 11.533, 2.575], [4.259, 7.159, 9.481], [6.065, 10.705, 13.837], [2.934, 2.908, 8.793], [5.634, 9.394, 6.421]], "Te": [[10.665, 0.996, 12.475], [3.027, 14.419, 3.486], [1.991, 4.277, 3.167], [4.896, 6.372, 14.311], [10.286, 6.772, 0.844], [6.289, 12.639, 3.593], [6.98, 9.476, 11.761], [5.744, 14.687, 14.585], [9.986, 4.973, 13.527], [1.133, 6.411, 4.718], [4.425, 12.903, 1.529], [12.14, 12.273, 10.33], [4.955, 5.812, 3.964]]}}, "structure_relaxed_by_dft": {"cubic_cell_side_angstrom": 14.715, "positions_angstrom": {"Ge": [[12.649, 7.466, 10.112], [14.637, 13.93, 6.002], [11.443, 13.017, 12.417], [3.925, 8.963, 7.944], [6.442, 6.736, 8.965], [10.99, 13.924, 6.192], [13.207, 6.462, 7.121], [2.923, 10.892, 11.14], [8.496, 11.395, 11.537], [2.654, 0.812, 7.859], [1.034, 9.747, 2.464], [9.173, 7.079, 10.069], [0.35, 4.501, 1.392], [0.478, 9.188, 12.185], [8.416, 2.924, 14.297], [5.588, 3.748, 0.378], [1.664, 1.948, 10.615], [12.86, 11.511, 4.115], [7.7, 9.244, 2.498], [4.562, 7.228, 1.911], [13.799, 11.362, 0.239], [5.664, 1.575, 6.737], [8.679, 1.526, 7.124], [4.924, 1.652, 3.399], [12.396, 4.897, 3.71], [6.535, 7.306, 5.372], [1.165, 10.444, 5.836], [11.084, 2.384, 4.709], [0.837, 3.149, 13.369], [5.564, 12.681, 12.861]], "S": [[4.583, 14.47, 7.55], [3.432, 12.817, 12.147], [10.421, 2.881, 6.804], [14.191, 13.292, 3.906], [6.439, 2.875, 13.161]], "Se": [[9.776, 11.2, 9.522], [2.708, 10.602, 4.118], [7.835, 8.715, 8.928], [0.564, 11.045, 10.72], [8.564, 8.118, 4.416], [13.409, 2.957, 4.626], [1.304, 14.554, 9.548], [13.341, 13.384, 13.771], [12.82, 8.657, 8.067], [2.726, 1.836, 12.732], [7.407, 1.098, 5.176], [10.269, 3.984, 3.154], [0.748, 12.197, 7.362], [13.86, 9.508, 4.97], [5.34, 9.396, 2.434], [4.153, 2.94, 5.587], [12.043, 11.028, 1.932], [10.492, 0.187, 4.077], [9.404, 14.142, 7.947], [1.622, 8.756, 7.46], [8.659, 8.614, 0.406], [7.18, 5.62, 6.975], [2.818, 9.012, 12.623], [13.366, 6.091, 1.914], [7.092, 13.281, 11.151], [12.207, 5.236, 9.123], [9.851, 11.637, 13.483], [10.813, 7.944, 11.541], [4.332, 10.937, 9.212], [7.502, 3.267, 1.738], [1.471, 1.044, 5.755], [1.325, 11.626, 0.79], [7.003, 2.391, 8.56], [3.765, 2.598, 1.342], [11.727, 6.542, 5.316], [12.875, 0.254, 7.168], [14.679, 7.049, 11.21], [7.377, 5.731, 10.916], [14.389, 3.066, 11.279], [1.455, 5.301, 14.169], [11.114, 11.619, 5.746], [14.34, 2.39, 0.553], [13.488, 9.256, 13.835], [9.532, 0.821, 14.319], [0.55, 5.386, 7.054], [9.989, 5.698, 8.288], [2.212, 7.596, 1.841], [8.331, 11.567, 2.479], [4.117, 6.915, 9.14], [6.064, 10.641, 13.972], [2.88, 2.972, 8.821], [5.573, 9.328, 6.264]], "Te": [[10.57, 0.714, 11.956], [3.017, 14.43, 3.653], [1.781, 4.204, 3.531], [5.436, 6.231, 14.381], [10.323, 6.698, 0.726], [6.393, 12.668, 3.636], [6.879, 9.395, 11.856], [5.599, 14.601, 14.6], [9.901, 4.908, 13.423], [1.439, 6.563, 4.891], [4.408, 12.869, 1.67], [12.16, 11.805, 10.222], [5.181, 5.688, 3.906]]}}, "run_times": ["melt and quench on a learned NEP in LAMMPS, and an anneal on PET-MAD-S 1.6, 6 runs (100 atoms): 1,033 to 1,083 s each on 4 vCPUs (AMD EPYC).", "r²SCAN+rVV10 relaxation in VASP, 6 runs (100 atoms): 1,007 to 2,496 s each on 16 vCPUs (AMD EPYC).", "r²SCAN response to a field in VASP, 4 runs (100 atoms): 2,371 to 5,166 s each on 16 vCPUs (AMD EPYC).", "r²SCAN+rVV10 force constants in VASP, 3 runs (100 atoms): 571 to 1,040 s each on 16 vCPUs (AMD EPYC, Intel Xeon).", "r²SCAN+rVV10 elastic constants in VASP, 6 runs (100 atoms): 953 to 1,772 s each on 16 vCPUs (AMD EPYC, Intel Xeon).", "HSE06 levels in VASP, 4 runs (100 atoms): 222 to 298 s each on 16 vCPUs (AMD EPYC, Intel Xeon).", "r²SCAN optical spectrum in VASP, 4 runs (100 atoms): 713 to 818 s each on 16 vCPUs (AMD EPYC)."]}